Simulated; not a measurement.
{"formula": "K2S2", "space_group": "P-62m", "property": "lattice thermal conductivity", "of": {"temperature_K": 600}, "method": {"name": "the phonons' Boltzmann equation with three-phonon, four-phonon and isotope scattering, and wave-like tunnelling between branches, on forces from r²SCAN+rVV10", "program": "The DFT code, phono3py 4.13 and FourPhonon 1.3, with our own scripts for the force constants", "known_error": "In our tests near 300 K, some in PBEsol, crystals that were too anharmonic for this method or had imaginary modes came out at 0.3 to 4 times the measured value."}, "notes": ["An element's sites are numbered in the order in which the structure lists them.", "Wavevectors q are in the reciprocal axes of the conventional cell.", "The remaining notes are on the crystal's structure and ground state.", "The gap in r²SCAN+rVV10 is typically 20 to 30% too narrow, by our tests."], "caution": "Some of these results are doubtful; see the notes after them.", "values": {"conductivity_W_per_m_K": null}, "structure": {"cell": {"a": 8.45, "c": 5.779}, "sites": [["K", "3f", 0.3074, 0, 0], ["K", "3g", 0.6422, 0, 0.5], ["S", "2e", 0, 0, 0.3164], ["S", "4h", "1/3", "2/3", 0.185]], "relaxed_in": "r²SCAN+rVV10", "starting_structure": "a calculated one from the Materials Project"}, "ground_state": {"method": "r²SCAN+rVV10", "program": "dft", "energy_above_hull_meV_per_atom": 0, "magnetic_order": "none"}, "notes_on_the_results": {"notes": ["The conductivity isn't settled, since in displacements as large as thermal motion's at 600 K the cubic forces are 40.9% of the harmonic ones, and we trust force constants of the lattice at rest only up to 30%. The fitted force constants give no imaginary phonon.", "Its phonons' widths are on average 9.9% of their frequencies, where we trust this perturbation theory only up to 8%. Without four-phonon scattering, whose calculated rates are unsure once they are so high, the mean width would be 4.7%. The solution itself came to 0.96 W/(m K), as a mean over directions. That and the figures below may be far off, and count as no values. In our tests, crystals that were too anharmonic mostly came out at 0.4 to 0.9 times their measured conductivities, but CuI at 4 times. The force constants were fitted to the forces in 90 randomly displaced supercells, with Born charges found by perturbation theory with r²SCAN.", "By direction, the solution came to 1.01 W/(m K) in the plane of a and b, and 0.86 along c.", "The heat capacity is 1.37 MJ/(m³ K). In displacements as large as classical thermal motion's, the cubic forces are 41% of the harmonic ones. The strongest bonds set that figure, which says little of a loosely held atom. Over all the modes, most of which carry little heat, the phonons' widths are on average 9.9% of their frequencies, and would be 4.7% without four-phonon scattering. Four-phonon collisions make 23% of the scattering of those that carry the heat.", "Half of the heat is carried by phonons below 47 cm⁻¹, and nine tenths below 109, in a spectrum that reaches 485 and whose widest gap runs from 228 to 457. Half is carried by free paths of over 6.2 nm, in modes that hold 1.6% of the heat capacity. Half is carried by phonons that are faster than 2.2 km/s, and half by those that live longer than 2.2 ps. These medians follow whichever modes still carry the heat, so more scattering can raise them.", "By frequency, in steps of 20 cm⁻¹ from zero, the shares of the heat are 15, 27, 19, 19, 8, 5, 2 and 2%, with 3% above 160. By branch, counted from the lowest at each wavevector, the first 6 carry 30, 12, 27, 4, 3 and 3%, and the other 30 together 21%.", "These are the 8 modes with the largest shares of the heat on this mesh of 891 wavevectors, each with its number of equivalent wavevectors, its frequency, speed and lifetime, and their joint share: branch 1 at q = (1/9, 0, 1/11), ×12, 16 cm⁻¹, 2.2 km/s, 36 ps, 6.1%; branch 3 at q = (1/9, 0, 0), ×6, 22 cm⁻¹, 4.3 km/s, 15 ps, 5.6%; branch 1 at q = (1/9, 0, 0), ×6, 11 cm⁻¹, 2.2 km/s, 48 ps, 4.6%; branch 3 at q = (1/9, 0, 1/11), ×12, 32 cm⁻¹, 4.3 km/s, 3.5 ps, 2.3%; branch 3 at q = (0, 0, 1/11), ×2, 21 cm⁻¹, 3.9 km/s, 18 ps, 2.2%; branch 3 at q = (1/9, 1/9, 0), ×6, 38 cm⁻¹, 4.3 km/s, 5.5 ps, 1.6%; branch 2 at q = (1/9, 0, 1/11), ×12, 17 cm⁻¹, 2.4 km/s, 6.8 ps, 1.4%; branch 3 at q = (2/9, 1/9, 1/11), ×24, 62 cm⁻¹, 3.9 km/s, 1.7 ps, 1.3%. The modes nearest Γ also stand for the longer waves that the mesh misses, so their shares, and those of the lowest frequencies, depend on the mesh. The four-phonon rates are sampled at random, so the lifetime and share of a mode that is scattered mostly that way can be far off.", "It would be 27% higher without four-phonon scattering, the same with one isotope of each element, and the same by relaxation times. Tunnelling between modes gives 28% of it, or 0.27 W/(m K), which is left out of the shares of the heat above. Our own correction for the longest sound waves, which phono3py's mesh samples poorly, gives 7% of the conductivity. In grains of 100 nm, whose walls scatter every phonon, it is 0.85 W/(m K), or 89% as much. That includes 0.27 W/(m K) of tunnelling, which was calculated again with the walls' scattering added to the modes' widths. Of the heat in those grains, tunnelling aside, half is carried below 54 cm⁻¹ and nine tenths below 114, and the lowest three branches carry 64%. With tunnelling, the conductivity within such a grain is 0.90 W/(m K) along a, 0.90 along b and 0.77 along c. Tunnelling isn't calculated again for the mean values without four-phonon scattering and with one isotope of each element, but is held at 0.27 W/(m K).", "By the fitted force constants, the lowest optical mode at Γ is 82 cm⁻¹, with 64% of its kinetic energy on K (57% on K1) and 36% on S (24% on S1 and 12% on S2); and the lowest mode of the waves that double the cell, at M, is 53 cm⁻¹, moving the atoms mostly perpendicular to c, with 53% of its kinetic energy on K (28% on K1 and 26% on K2) and 47% on S (43% on S2). A mode can be low because its atoms are heavy, so these shares needn't show which atom is held most loosely.", "At 600 K its phonons are strongly damped. Heat then also shifts their frequencies, which is left out, and can change the value by a third or more.", "A separate calculation of its harmonic spectrum, by frozen waves, found no imaginary mode at its own wavevectors."]}, "run_times": {"this_property": ["Drawing of randomly displaced supercells: 2 s on 4 vCPUs (AMD EPYC).", "r²SCAN+rVV10 single point, 94 runs: from 8 s (48 atoms, 3 k-points) to 29 s (60 atoms, 2×2×2 k-mesh) on 16 vCPUs (AMD EPYC), summing to 21 min.", "r²SCAN DFPT permittivity and Born charges with their ground state (12 atoms, 80 k-points, further k-points of its own for the field's response): 20 s on 16 vCPUs (AMD EPYC).", "phono3py and FourPhonon, phonon Boltzmann transport with three-phonon scattering and randomly sampled four-phonon processes, after a fit of force constants to given forces (12 atoms, 891 three-phonon q-points): 2.2 min on 16 vCPUs (AMD EPYC).", "Together these used 6.3 vCPU-hours."]}}